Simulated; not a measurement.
{"material": "amorphous Ge₃₂Sn₁₄S₅₄", "nominal_atomic_percent": {"Ge": 32.0, "S": 54.0, "Sn": 14.0}, "how_its_cells_were_made": "A learned potential (a NEP) cooled 6 melts of about 100 atoms (starting temperature 1200 K) at 0.7 K/ps, under 0.3 GPa, and another, PET-MAD, annealed them. VASP, in r²SCAN+rVV10 without spin, then relaxed each glass's atoms and volume at 0 K. The melts were cooled under a load, which was chosen to bring six trial glasses near their measured densities. So fast a quench leaves more disorder than a real glass has, and the composition may really crystallise or unmix.", "cells": 6, "density": {"method": "The volume that VASP's r²SCAN+rVV10 gave after the learned potential's quench.", "known_error": "It was about 4% under the measured density in 32 chalcogenide glasses and films.", "g_per_cm3": 3.85}, "thermal_conductivity": {"method": "Calculated by the harmonic theory of Allen and Feldman, in r²SCAN+rVV10 without spin, by our plane-wave PAW DFT code. That relaxed each cell's atoms again at its volume, to 0.003 eV/Å, and found its force constants by perturbation theory, at 300 eV and Γ. They were interpolated to 4×4×4 wavevectors, with the long-ranged forces of the Born charges. A mode's diffusivity sums its couplings to the others by the heat flux, and we gave that sum's delta function a Gaussian's standard deviation of 0.52 to 0.54 meV, which is four spacings of the lower half of the modes. The modes have Bose–Einstein statistics, and the structure is frozen at every temperature. Anharmonicity, the long free paths of sound waves, any electrons' heat and a film's interfaces are left out.", "known_error": "It usually reads low, and it failed its check on changes. For about 35 chalcogenide glasses and films at room temperature, it gave a median of about 0.75 of the measured value, and 0.6 to 1.15 for eight in ten. Most bulk selenides read about 0.7, as did Ge₂Sb₂Te₅, the best-measured film, while one laboratory's films and two Te-rich glasses mostly read high. It followed the changes among bulk Ge–Ga–Se glasses, but among like tellurides it did worse than assuming none. Other temperatures are unchecked, and many such glasses soften or crystallise below 600 K.", "numerical_tests": "In tests on about ten chalcogenide cells, another k-point moved the value at 300 K by up to 4%, and the recommended 500 eV by about 1% at most. Leaving out the Born charges' forces lowered it by 2 to 6%. VASP's force constants, with our own sum, gave 7% more in one cell. Twice the atoms moved GeSe₂'s by −1 ± 3%.", "cautions": ["Some of these results are doubtful; see the notes after them."], "at_300_k_w_per_m_k": 0.234, "its_standard_error_over_the_cells": 0.004, "by_cell_at_300_k_w_per_m_k": {"1": 0.215, "2": 0.236, "3": 0.237, "4": 0.243, "5": 0.241, "6": 0.231}, "thermal_diffusivity_at_300_k_mm2_per_s": 0.151, "by_temperature_w_per_m_k": {"100 K": 0.189, "150 K": 0.212, "200 K": 0.224, "250 K": 0.23, "300 K": 0.234, "400 K": 0.238, "500 K": 0.24, "600 K": 0.241}, "notes_on_the_results": {"cautions": ["In cell 2, some interpolated modes away from Γ are imaginary, and are left out."]}}, "minimum_thermal_conductivity": {"method": "Cahill and Pohl's formula, for comparison, with the speeds of sound from Voigt's averages of VASP's r²SCAN+rVV10 elastic constants. For those a learned potential proposed how the ions follow a strain.", "known_error": "It reads high. For about 35 chalcogenides, the value at 300 K was a median 1.3 times the measured one, and 1.1 to 2.1 for eight in ten. Such cells' Young's moduli average about 14% under the measured ones, so the speeds are probably a little low.", "longitudinal_and_transverse_speeds_km_per_s": [3.06, 1.69], "at_300_k_w_per_m_k": 0.41, "at_high_temperature_w_per_m_k": 0.42}, "thermodynamics": {"method": "Our harmonic sums over the same r²SCAN+rVV10 modes of our DFT code, at constant volume.", "known_error": "They weren't checked against measurements. They leave out anharmonicity, expansion, the glass transition and the configurational entropy.", "heat_capacity_j_per_g_k": {"100 K": 0.259, "150 K": 0.328, "200 K": 0.365, "250 K": 0.387, "300 K": 0.401, "400 K": 0.415, "500 K": 0.423, "600 K": 0.427}, "vibrational_entropy_at_300_k_j_per_k_and_mole_of_atoms": 35.0, "zero_point_energy_mev_per_atom": 34.4}, "vibrations": {"method": "Our sums over the same harmonic r²SCAN+rVV10 modes and Allen–Feldman diffusivities of our DFT code, with the cells pooled. A participation ratio is 1 where all atoms share a mode's energy equally.", "known_error": "They weren't checked against measurements. In four cells of various glasses, VASP's wavenumbers agreed within about 5 cm⁻¹ (root mean square). So small a cell describes the lowest band poorly, and overstates a localised mode's participation ratio.", "columns": ["per cent of the modes", "their mean diffusivity in mm²/s", "per cent of the conductivity at 300 K", "their mean participation ratio at Γ", "per cent of the infrared intensity at Γ, by the Born charges of every cell"], "by_wavenumber_per_cm": {"0 to 50": [9.8, 0.403, 28.3, 0.3, 2.1], "50 to 100": [20.4, 0.221, 32.2, 0.38, 6.8], "100 to 150": [17.0, 0.134, 15.9, 0.36, 8.9], "150 to 200": [11.4, 0.081, 6.3, 0.24, 11.8], "200 to 250": [10.8, 0.088, 6.2, 0.18, 21.5], "250 to 300": [10.1, 0.1, 6.4, 0.17, 19.3], "300 to 350": [9.1, 0.052, 2.8, 0.12, 13.1], "350 to 400": [7.9, 0.037, 1.6, 0.09, 11.3], "400 to 450": [3.5, 0.022, 0.4, 0.06, 5.1]}}, "dielectric_response": {"method": "Perturbation theory in r²SCAN+rVV10 by our DFT code, on one shifted k-point, with the ions' part from the harmonic modes at Γ. One soft mode can dominate that part in a cell, so these are medians over every cell.", "known_error": "These weren't checked against measurements, and defect levels in a quenched cell's gap can inflate them. In 99 chalcogenide cells the electronic constant was a median 6% above that of a method in VASP, and the static one 9%. In cells 2, 4 and 5, the program warned that the k-points may be too few for this response.", "electronic_dielectric_constant": 9.02, "static_dielectric_constant": 24.7, "mean_born_charges_e": {"Ge": 2.41, "S": -2.24, "Sn": 3.16}}, "run_times": ["r²SCAN+rVV10 relaxation, perturbation theory with a field and Allen–Feldman sums in our DFT code, 6 runs (100 atoms): 538 to 708 s each on 16 vCPUs (AMD EPYC)."]}